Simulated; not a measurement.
{"formula": "BaCu2ZrSe4", "space_group": "I222", "property": "Bader charges", "method": {"name": "r²SCAN+rVV10, with Bader's analysis of the density", "program": "our DFT code", "known_error": "In our tests on over 100 crystals, our DFT code's and VASP's mean charges of an element differed by 0.01 e in the median, and by about 0.3 e at most, in perchlorates, where our DFT code's match a calculation with all the electrons."}, "notes": ["A Bader charge is not an oxidation state: in a salt it's usually smaller, and in an alloy it also counts how the atoms share the space.", "Our own script averages the atoms' charges, and gives any maximum of the density on a bond between two like atoms of a non-metal or metalloid to those atoms.", "The remaining notes are on the crystal's structure and ground state.", "r²SCAN+rVV10 puts Cu's and Ag's filled d levels too high, so such a compound's gap is typically 0.6 to 1.1 eV too narrow, and can close."], "values": {"mean_charges_e": {"Ba": 1.5, "Cu": 0.29, "Zr": 1.94, "Se": -1.01}, "mean_basin_volumes_Å3": {"Ba": 28.0, "Cu": 16.7, "Zr": 15.3, "Se": 33.3}}, "structure": {"cell": {"a": 6.406, "b": 7.742, "c": 8.536}, "sites": [["Ba", "2a", 0, 0, 0], ["Cu", "4j", 0, 0.5, 0.1436], ["Zr", "2c", 0, 0, 0.5], ["Se", "8k", 0.2242, 0.1869, 0.3208]], "relaxed_in": "r²SCAN+rVV10", "starting_structure": "a calculated one from the Alexandria database"}, "ground_state": {"method": "r²SCAN+rVV10", "program": "our DFT code", "energy_above_hull_meV_per_atom": 136, "magnetic_order": "none"}, "notes_on_the_results": {"notes": ["The remaining notes are on the crystal's structure and ground state.", "The crystal lies 136 meV per atom above another structure of this formula, one from our own calculations in space group C2/m."]}, "run_times": {"this_property": ["Our DFT code, r²SCAN+rVV10 single point with Bader charges (8 atoms, 192 k-points): 32 s on 4 vCPUs (AMD EPYC)."]}}